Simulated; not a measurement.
{"formula": "Rb2Th(SH)2S2", "space_group": "C2/m", "property": "effective masses", "method": {"name": "r²SCAN+rVV10 without spin–orbit coupling or phonons, as the bare bands' conductivity masses, averaged over each edge's carriers at 300 K", "program": "The DFT code and BoltzTraP2 26.3.1", "known_error": "We have no test on the bands of thorium, whose masses depend strongly on the functional."}, "notes": ["A carrier's mass is the harmonic mean over directions.", "The distance to the next band is the least at one k-point, among the states within 0.1 eV of the edge.", "In reality an actinide's 5f bands are much changed by spin–orbit coupling and by correlation, which are left out, so the figures for any edge that is made of them are only a rough guide.", "The remaining notes are on the crystal's structure and ground state.", "The gap in r²SCAN+rVV10 is typically 20 to 30% too narrow, by our tests."], "structure": {"cell": {"a": 15.443, "b": 4.105, "c": 7.718, "beta": 110}, "sites": [["Rb", "4i", 0.1344, 0, 0.5791], ["Th", "2a", 0, 0, 0], ["H", "4i", 0.2285, 0, 0.0546], ["S", "4i", 0.1956, 0, 0.1953], ["S", "4i", 0.4859, 0, 0.2309]], "relaxed_in": "r²SCAN+rVV10", "starting_structure": "a calculated one from the Alexandria database"}, "values": {"electron_mass_mₑ": 0.99, "electron_masses_by_direction_mₑ": {"along c": 0.62, "along b": 0.73, "normal to the bc plane": 26}, "electron_density_of_states_mass_mₑ": 1.7, "effective_density_of_conduction_states_at_300_K_per_cm3": 5.5e+19, "conduction_bottom_at": "Γ", "distance_to_the_next_conduction_band_eV": 0.8, "hole_mass_mₑ": 2.0, "hole_masses_by_direction_mₑ": {"along b": 0.8, "at 4° from a": 5.0, "at 4° from the normal to the ab plane": 27}, "hole_density_of_states_mass_mₑ": 3.8, "effective_density_of_valence_states_at_300_K_per_cm3": 1.8e+20, "valence_top_at": "Γ", "distance_to_the_next_valence_band_eV": 0.09}, "ground_state": {"method": "r²SCAN+rVV10", "program": "dft", "energy_above_hull_meV_per_atom": 70, "magnetic_order": "none"}, "run_times": {"this_property": ["r²SCAN+rVV10 single point with band energies, 5 runs (9 atoms, 48 k-points): from 6 s (bands at 72 k-points) to 11 s (bands at 320 k-points) on 16 vCPUs, summing to 44 s.", "BoltzTraP2, band interpolation and Boltzmann transport (9 atoms, 4 bands, 592 irreducible k-points): 6 s on 4 vCPUs (Intel Xeon).", "Together these used 12 vCPU-minutes."]}}